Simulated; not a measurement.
{"formula": "VPO4", "space_group": "Pnma", "property": "orbital make-up of the electronic states", "method": {"name": "r²SCAN+U (U = 1 eV on V), with Löwdin's projections of the states", "program": "our DFT code", "known_error": "In our tests on eleven compounds of Cr to Ni, VASP's U, which acts on other orbitals than our DFT code's, gave the d states 1 to 9 points more of the valence edge, in one made the lowest empty state another band's, and moved the d states' centre up by up to 0.4 eV and the anion's p down by up to 0.6 in the five where those were compared, while another choice of orbitals often changes a share by 10 to 60% of itself."}, "notes": ["Our DFT code projects the states on free atoms' orbitals, made orthogonal by Löwdin's method, and our own script averages over energy, so counts and shares are approximate.", "A shell's centre is the mean energy of the middle 80% of its filled states, over all its element's atoms, and its marks are the means around their 10% and 90% points. Its count includes its share of the bonds, so a formally empty shell has one too.", "What a shell has below the lowest energy that is counted, as in the 2s bands of N, O and F, is left out, so its count can be short.", "Energies are from the valence-band top, and states are counted down to −12 eV. A shell may have gaps between its marks, so its centre is a mean and needn't be a level. Weight in a distant band can pull a mark far out, and the centre too.", "The U lowers the filled states of the shell that it acts on and raises the empty ones, so these figures depend on its size.", "The shares of the highest filled and the lowest empty state are means over any states that are degenerate with them. Those within 0.3 eV can differ, since a flatter band nearby can outweigh that state.", "The rest of the states lies in shells that aren't named, such as most elements' outer s, or in no orbital, as between the atoms. Most metals' empty p shells aren't projected on, so their neighbours' counts and shares take in part of that weight.", "The remaining notes are on the crystal's structure and ground state.", "In our tests on oxides, the gap in r²SCAN with a U missed measured ones by 0.5 eV on average, and was about as often too wide as too narrow.", "r²SCAN+U can choose the wrong magnetic order, or give one to a crystal that really has none."], "caution": "The crystal's structure or ground state is in some doubt; see the notes after the results.", "values": {"filled_shells": {"V 3d": {"electrons_per_atom": 3.0, "centre_eV": -2.14, "lower_mark_eV": -6.6, "upper_mark_eV": 0.0}, "P 3p": {"electrons_per_atom": 1.0, "centre_eV": -6.59, "lower_mark_eV": -7.6, "upper_mark_eV": -3.9}, "O 2p": {"electrons_per_atom": 5.0, "centre_eV": -4.33, "lower_mark_eV": -7.7, "upper_mark_eV": -2.0}}, "shares_within_0.3_eV_of_the_valence_band_top_percent": {"V 3d": 75, "O 2p": 21, "P 3p": 1, "the rest": 3}, "shares_within_0.3_eV_of_the_conduction_band_bottom_percent": {"V 3d": 84, "O 2p": 13, "P 3p": 1, "the rest": 2}, "shares_of_the_highest_filled_state_percent": {"V 3d": 73, "O 2p": 23, "P 3p": 1, "the rest": 2}, "shares_of_the_lowest_empty_state_percent": {"V 3d": 84, "O 2p": 13, "P 3p": 1, "the rest": 2}}, "structure": {"cell": {"a": 8.679, "b": 6.456, "c": 4.712}, "sites": [["V", "4a", 0, 0, 0], ["P", "4c", 0.1767, 0.25, 0.4763], ["O", "4c", 0.1178, 0.25, 0.7879], ["O", "4c", 0.356, 0.25, 0.445], ["O", "8d", 0.1211, 0.0528, 0.3323]], "relaxed_in": "r²SCAN+U (U = 1 eV on V)", "starting_structure": "a calculated one from the Alexandria database"}, "ground_state": {"method": "r²SCAN+U", "program": "our DFT code", "energy_above_hull_meV_per_atom": 7, "magnetic_order": "antiferromagnetic"}, "notes_on_the_results": {"notes": ["The remaining notes are on the crystal's structure and ground state.", "The crystal lies 7 meV per atom above another structure of this formula, a measured one (COD 8103857) in space group Cmcm.", "The electrons with a U may settle in several states, and this is the lowest that a search found in this cell."]}, "run_times": {"this_property": ["Our DFT code, r²SCAN+U single point with density of states (24 atoms, 72 k-points, 756-point k-mesh for the density of states, spin-polarised): 86 s on 16 vCPUs (AMD EPYC)."]}}